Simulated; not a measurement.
{"formula": "Nd2NCl3", "space_group": "Pbcn", "property": "Bader charges", "method": {"name": "r²SCAN, with Bader's analysis of the density", "program": "our DFT code", "known_error": "In our tests on ten compounds of lanthanides with 4f in the core, our DFT code's charge on the lanthanide was 0.03 to 0.08 e higher than VASP's, and no other element's differed by more."}, "notes": ["A Bader charge is not an oxidation state: in a salt it's usually smaller, and in an alloy it also counts how the atoms share the space.", "Our own script averages the atoms' charges, and gives any maximum of the density on a bond between two like atoms of a non-metal or metalloid to those atoms.", "The remaining notes are on the crystal's structure and ground state.", "Nd is calculated as trivalent, with its 4f electrons held in the core, so their moment and levels are left out. Its PAW file is pslibrary's, regenerated with an added f projector that was set by agreement with VASP.", "The gap in r²SCAN is usually too narrow, but the 4f levels that are left out, above all Pr's and Tb's, can really lie inside a wide gap, and make the real one narrower still."], "caution": "The crystal's structure or ground state is in some doubt; see the notes after the results.", "structure": {"cell": {"a": 13.475, "b": 6.88, "c": 6.273}, "sites": [["Nd", "8d", 0.0921, 0.1759, 0.0058], ["N", "4c", 0, 0.9925, 0.25], ["Cl", "4c", 0, 0.5017, 0.25], ["Cl", "8d", 0.2173, 0.1418, 0.3991]], "relaxed_in": "r²SCAN", "starting_structure": "a calculated one from the Materials Project"}, "values": {"mean_charges_e": {"Nd": 2.04, "N": -1.73, "Cl": -0.79}, "mean_basin_volumes_Å3": {"Nd": 19.0, "N": 16.9, "Cl": 30.2}}, "ground_state": {"method": "r²SCAN", "program": "our DFT code", "energy_above_hull_meV_per_atom": 0, "magnetic_order_without_4f_moments": "none"}, "notes_on_the_results": {"notes": ["The remaining notes are on the crystal's structure and ground state.", "Learned potentials relaxed some other structures of this formula and put them higher, and DFT didn't calculate them, so one may still be lower."]}, "run_times": {"this_property": ["Our DFT code, r²SCAN single point with Bader charges (24 atoms, 64 k-points): 13 s on 16 vCPUs (AMD EPYC)."]}}